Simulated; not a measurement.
{"formula": "W", "space_group": "Im-3m", "property": "electron–phonon coupling and superconductivity", "method": {"name": "Harmonic phonons and their coupling to the electrons by linear response in r²SCAN, without spin–orbit coupling, and then the isotropic Eliashberg equations, with an assumed μ* of 0.13, the conventional value (arXiv:cond-mat/9604124), which we take at the phonons' root mean square energy", "program": "dft", "known_error": "In our tests on 39 superconductors it gave 0.3 to 5.5 times the measured transition temperature, and typically 1.3 times, on 20 its λ was typically 1.5 times the value inferred from experiment, and a few metals that hardly superconduct, or don't, got transitions of up to 12 K."}, "notes": ["The mesh of phonons stands for a supercell 14 Å wide. The electrons' smearing of 0.4 eV, with which the phonons were calculated, can hide a weak charge-density wave.", "Spin–orbit coupling is left out, which may matter with W.", "A transition temperature of zero means that none was found down to 0.1 K."], "caution": "Some of these results are doubtful; see the notes after them.", "values": {"electron_phonon_coupling_lambda": 0.26, "most_strongly_coupled_share_of_the_zone_that_gives_half_of_lambda_percent": 25, "superconducting_temperature_K": 0.0, "superconducting_temperature_at_other_mu_star_K": {"0.10": 0, "0.16": 0}, "superconducting_temperature_anisotropic_K": 0.0, "sommerfeld_coefficient_with_phonon_enhancement_mJ_per_K2_per_mol_of_formula_units": 1.1, "states_of_both_spins_at_fermi_level_per_eV_per_atom": 0.37, "plasma_energy_eV": 7.5, "root_mean_square_fermi_speed_1e6_m_per_s": 0.97, "coupling_weighted_logarithmic_mean_phonon_energy_meV": 19, "coupling_weighted_root_mean_square_phonon_energy_meV": 20, "lambda_times_mean_square_phonon_energy_meV2": 110, "phonon_energy_below_which_half_of_lambda_lies_meV": 20, "highest_phonon_energy_meV": 28}, "measured": ["The measured resistivity is 5.28 μΩ cm, at 293 K (quoted by Wikipedia).", "The measured superconducting critical temperature is 0.015 K (quoted by Orús et al., Nanomaterials, 2022).", "The measured Sommerfeld coefficient is 1.01 mJ/K² per mole of formula units, from 0.35 to 25 K, from the heat capacity (Triplett et al., Journal of Low Temperature Physics, 1973).", "A measured resistivity includes scattering by defects, and in a magnet by spins.", "A measured coefficient includes the enhancement of the electrons' mass by phonons and by spin fluctuations.", "Measured: Sommerfeld coefficient 0.9 mJ/(K²·mol of atoms) (bcc).", "Measured: electron–phonon coupling constant 0.28 (empirical, from tunnelling, Tc and specific heat).", "Measured: electron–phonon coupling constant 0.29 (empirical value).", "Measured: plasma energy 6.2 eV (295 K, Drude fit).", "Measured: plasma energy 6.41 eV (Drude fit by eye to infrared optical constants).", "Measured: superconducting temperature 0.0154 K.", "Measured: superconducting temperature 0.015 K (bcc).", "Measured: superconducting temperature 0.0156 K (mean over fixed-point devices, magnetic susceptibility)."], "structure": {"cell": {"a": 3.169}, "sites": [["W", "2a", 0, 0, 0]], "relaxed_in": "r²SCAN", "starting_structure": "a measured one from the Crystallography Open Database"}, "ground_state": {"method": "r²SCAN", "program": "dft", "energy_above_hull_meV_per_atom": 0, "magnetic_order": "none"}, "notes_on_the_results": {"notes": ["With an eighth of the points on the mesh for the Fermi surface, λ comes out 5% higher. The full mesh's density of states is within 3% of the converged one. The phonons' own mesh wasn't refined. The phonons were calculated directly at none of the wavevectors that would double the primitive cell, so an instability there could be missed."]}, "run_times": {"this_property": ["r²SCAN single point (1 atom, 9×9×9 k-mesh): 1 s on 4 vCPUs (AMD EPYC).", "r²SCAN relaxation, 2 runs (1 atom, 4 steps): 9 s (18×18×18 k-mesh) and 15 s (24×24×24 k-mesh) on 4 vCPUs.", "r²SCAN DFPT electron–phonon coupling with its ground state, Boltzmann resistivity and Eliashberg equations (1 atom, 15×15×15 k-mesh, 5×5×5 q-mesh, 42×42×42 fine k- and q-mesh): 3.1 min on 16 vCPUs (AMD EPYC).", "Together these used 52 vCPU-minutes."]}}